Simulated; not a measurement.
{"material": "amorphous SiO₂/largely crystalline HfO₂ with an oxide layer of 75% Sr and 25% Pr", "family": "dipole layers between amorphous silica and largely crystalline hafnia", "design": {"dopant": "Sr", "codopant": "Pr", "share": 25}, "added_cations_1e14_per_cm2": {"Pr": 1.81, "Sr": 5.44}, "method": "Learned potentials made this structure. NEP89 quenched the two films, and PET-MAD relaxed them, and then, with every mass set to 25 u, melted the middle of the stack at 5000 K, held it at 3200 K for 4.5 ps, cooled it to 1400 K in 9 ps and then to 100 K, and relaxed it. r²SCAN in our DFT code at 500 eV (PAW, Γ point, dipole correction) then relaxed it for up to 12 steps, towards 0.12 eV/Å. Atoms tagged 0 stayed where the potentials put them, and those tagged 2 moved as one body. The undoped stacks' and crystalline oxides' values were calculated beforehand in our DFT code, with the same PAW files. A threshold shift is the vacuum step of a blank, which is the same stack with a layer of HfO₂, less this stack's. The learned potential is poor for open 4f shells, so it melted La in place of Pr, and only the DFT relaxation tells the two apart. There Pr is trivalent, with its 4f electrons held in the core, so their levels are left out of the gap.", "check_against_measurements": "This method missed its check: for six elements, differences between mean shifts were 0.32 V off, where 0.25 was allowed and predicting no change gives 0.44. That supports a large change's direction, and not its size. The other quantities are unchecked. No measured shift was compared for Pr. Measured with Sr alone, in other stacks: the most negative of five caps of unknown dose (Kirsch et al., Applied Physics Letters, 2008), whose shifts were 0.25 to 0.6 V in size (Sivasubramani et al., VLSI Symposium 2007).", "limits": "There is no silicon channel, gate metal or fixed charge, and the layer was put at the interface by hand. The potentials have no explicit long-range electrostatics. PET-MAD's energies favour large dipoles more than r²SCAN's do, so it probably exaggerates differences between layers. The slab's free faces can set its gap. The melt's height is fixed by an assumed volume for each oxide, which the added thickness mostly repeats.", "note": "This is one small glass. Its step scatters from glass to glass by 0.6 to 1.2 V, depending on the layer, so only the mean of many is a prediction. A state's shares are as our DFT code divides it among the atoms, and another division would give other shares.", "caution": "Some of these results are doubtful; see the notes after them.", "zero_of_the_shifts": "The blank only adds HfO₂ to HfO₂, which should shift nothing, yet its vacuum step lies 0.26 ± 0.05 V from that of the stack with no layer, for an unknown cause. So the zero of these shifts is unsure by about that much, and those from the blank were mostly more negative than the measured ones.", "threshold_shift_of_all_cells_V": {"mean": -0.888, "standard_error": 0.077, "cells": 127, "mean_from_the_stack_with_no_layer": -0.621}, "r2SCAN": {"vacuum_step_hafnia_less_silica_eV": -0.763, "slab_gap_eV": 4.134, "highest_filled_state_shares": {"O": 0.93, "Si": 0.0, "Hf": 0.05, "Sr": 0.02, "Pr": 0.0}, "lowest_empty_state_shares": {"O": 0.53, "Si": 0.04, "Hf": 0.37, "Sr": 0.05, "Pr": 0.02}, "threshold_shift_V": -0.825, "largest_force_left_eV_per_angstrom": 0.19, "dopants": {"Pr": {"effective_coordination_number": 5.22, "oxygen_bond_angstrom": 2.431, "share_of_its_oxygens_on_Si": 0.36, "share_of_its_oxygens_on_Hf": 0.64}, "Sr": {"effective_coordination_number": 5.38, "oxygen_bond_angstrom": 2.512, "share_of_its_oxygens_on_Si": 0.63, "share_of_its_oxygens_on_Hf": 0.41}}, "Si_O_Si_bridges": 43, "oxygens_on_one_Si": 10, "O_O_bonds": 0}, "structure_from_the_learned_potentials": {"cell_angstrom": [10.5, 10.5, 29.0], "elements": "O Si O O Si O O O O O O O Si Si O O Si Si O O Si O O O O O O Si Si O Si Si O Si Si Si O Si O O O Si Si O O O O O Si Si O O Si Si O O O O O O Si O O O O Si O O O O Si O O O O Hf O O Hf O O O O O O O Hf O O O O O O Hf O O O O Hf O O O Hf Hf O O Hf Hf O O O O O O O O Hf O Hf O Hf Hf O Hf O Hf O Hf O Hf Hf O Hf O O Hf O Hf Hf O O Hf O Hf Sr Sr Sr Pr O O O O Pr O O O Sr O O Sr Sr", "tags": "11101010001001110000010010011111101100010101111100010010000101001011001012222211221111222121212211221211112221111112122212222121211121212221121111111111111111111", "positions_angstrom": [[1.958, 4.878, 10.072], [4.329, 7.745, 11.909], [9.809, 0.787, 11.649], [10.174, 3.996, 5.14], [5.926, 2.116, 11.634], [6.128, 1.006, 5.618], [5.642, 1.659, 10.107], [4.032, 7.667, 8.241], [0.287, 7.834, 7.456], [8.171, 8.088, 7.805], [4.094, 9.704, 15.315], [9.475, 1.37, 5.531], [5.433, 10.312, 6.512], [2.918, 3.772, 9.323], [9.831, 8.531, 9.788], [7.716, 9.529, 11.231], [9.619, 8.668, 8.206], [2.504, 10.096, 6.774], [2.319, 4.42, 5.518], [2.261, 8.677, 5.972], [0.765, 8.012, 5.911], [6.997, 7.15, 9.894], [1.303, 0.606, 6.401], [10.314, 9.224, 5.3], [8.275, 7.058, 12.234], [5.412, 8.695, 6.194], [7.575, 3.194, 5.442], [3.609, 2.139, 13.589], [2.971, 8.64, 14.702], [2.312, 2.328, 9.335], [7.353, 7.923, 11.301], [8.354, 0.532, 11.09], [10.023, 4.162, 9.784], [4.936, 7.294, 6.937], [4.452, 4.478, 11.857], [0.573, 4.786, 10.898], [6.409, 2.52, 7.744], [6.594, 1.3, 8.805], [6.242, 6.45, 7.384], [3.663, 3.782, 13.132], [8.523, 5.543, 8.364], [0.528, 7.875, 10.721], [10.264, 0.127, 6.185], [8.026, 1.038, 9.548], [0.296, 4.037, 12.26], [3.592, 8.393, 13.165], [4.284, 6.094, 11.917], [5.898, 8.09, 12.096], [9.132, 2.937, 5.848], [0.816, 5.0, 5.772], [6.099, 10.469, 7.995], [1.746, 7.68, 9.662], [6.217, 2.586, 6.119], [9.75, 4.507, 8.238], [4.18, 3.919, 10.39], [9.269, 3.171, 7.452], [0.504, 5.069, 7.37], [4.152, 6.164, 6.06], [0.719, 6.55, 5.208], [3.866, 8.632, 10.601], [3.755, 4.588, 6.291], [4.832, 1.456, 12.65], [2.544, 9.824, 8.366], [3.454, 4.271, 7.855], [0.162, 6.366, 11.202], [7.463, 6.754, 8.377], [5.992, 3.754, 12.002], [7.36, 1.487, 12.08], [3.888, 0.28, 6.371], [4.923, 3.544, 5.792], [3.047, 8.458, 9.194], [9.679, 10.195, 7.648], [4.062, 9.774, 18.042], [2.805, 2.423, 21.84], [0.08, 2.414, 22.035], [4.21, 7.664, 22.33], [2.838, 0.666, 23.791], [8.089, 0.666, 23.792], [7.926, 6.206, 16.342], [4.032, 7.723, 20.11], [0.073, 5.911, 22.039], [8.083, 4.165, 23.806], [1.594, 4.125, 19.703], [9.211, 2.495, 18.176], [4.258, 2.478, 17.952], [6.195, 5.111, 16.761], [9.456, 4.161, 22.33], [2.833, 4.163, 23.801], [0.399, 0.66, 23.85], [9.534, 7.742, 16.525], [2.797, 5.909, 21.843], [6.769, 4.131, 19.509], [8.047, 5.909, 21.845], [0.1, 4.11, 18.258], [8.056, 2.425, 21.845], [0.08, 9.409, 22.031], [6.624, 1.095, 19.276], [6.747, 7.126, 18.856], [1.547, 2.414, 23.423], [8.086, 7.662, 23.796], [8.973, 5.504, 17.986], [5.645, 7.669, 23.86], [7.968, 5.837, 19.729], [4.655, 0.657, 16.714], [8.871, 9.49, 18.278], [9.277, 4.181, 20.246], [4.209, 4.165, 22.33], [6.798, 2.417, 23.427], [5.326, 9.414, 22.038], [6.51, 0.153, 16.319], [9.274, 0.78, 20.2], [1.519, 7.678, 19.963], [1.077, 9.546, 18.471], [4.098, 4.181, 20.16], [1.015, 6.078, 18.158], [0.395, 7.662, 23.855], [5.207, 4.252, 18.284], [5.649, 0.665, 23.853], [9.461, 7.66, 22.327], [5.642, 4.165, 23.859], [10.464, 7.801, 18.516], [4.215, 0.667, 22.326], [2.834, 7.662, 23.798], [6.793, 5.914, 23.43], [5.33, 2.418, 22.037], [7.984, 2.41, 19.757], [5.323, 5.917, 22.044], [2.83, 9.312, 19.67], [2.804, 9.413, 21.842], [2.543, 5.938, 19.658], [8.372, 9.473, 16.251], [1.372, 1.738, 18.732], [1.546, 9.41, 23.422], [0.86, 3.688, 16.579], [8.056, 9.412, 21.843], [2.914, 2.463, 19.692], [0.392, 4.161, 23.856], [9.466, 0.662, 22.325], [6.796, 9.414, 23.424], [3.664, 0.642, 20.266], [8.76, 9.665, 14.29], [1.542, 5.909, 23.427], [9.245, 7.475, 20.118], [10.244, 0.67, 18.32], [6.235, 9.807, 13.863], [4.878, 7.582, 17.137], [8.455, 4.627, 12.62], [0.195, 0.578, 14.132], [8.697, 5.561, 14.736], [6.966, 7.946, 15.86], [3.045, 7.224, 15.457], [9.876, 0.453, 16.336], [7.037, 9.439, 19.71], [1.486, 9.262, 14.644], [2.23, 1.471, 13.141], [4.002, 2.005, 15.152], [10.09, 7.56, 13.844], [3.73, 5.593, 18.005], [0.805, 8.844, 11.931], [1.568, 0.723, 10.796], [2.657, 4.835, 15.788]]}, "structure_after_r2SCAN": {"cell_angstrom": [10.5, 10.5, 29.0], "elements": "O Si O O Si O O O O O O O Si Si O O Si Si O O Si O O O O O O Si Si O Si Si O Si Si Si O Si O O O Si Si O O O O O Si Si O O Si Si O O O O O O Si O O O O Si O O O O Si O O O O Hf O O Hf O O O O O O O Hf O O O O O O Hf O O O O Hf O O O Hf Hf O O Hf Hf O O O O O O O O Hf O Hf O Hf Hf O Hf O Hf O Hf O Hf Hf O Hf O O Hf O Hf Hf O O Hf O Hf Sr Sr Sr Pr O O O O Pr O O O Sr O O Sr Sr", "tags": "11101010001001110000010010011111101100010101111100010010000101001011001012222211221111222121212211221211112221111112122212222121211121212221121111111111111111111", "positions_angstrom": [[1.984, 4.594, 10.204], [4.4, 8.101, 11.818], [10.02, 0.901, 11.376], [10.174, 3.996, 5.14], [6.118, 2.44, 11.533], [6.128, 1.006, 5.618], [5.714, 1.759, 10.114], [4.032, 7.667, 8.241], [0.287, 7.834, 7.456], [8.171, 8.088, 7.805], [4.053, 10.365, 15.163], [9.475, 1.37, 5.531], [5.433, 10.312, 6.512], [3.097, 3.722, 9.356], [9.886, 8.42, 9.766], [7.772, 9.813, 10.945], [9.619, 8.668, 8.206], [2.504, 10.096, 6.774], [2.319, 4.42, 5.518], [2.261, 8.677, 5.972], [0.765, 8.012, 5.911], [7.035, 7.211, 9.89], [1.303, 0.606, 6.401], [10.314, 9.224, 5.3], [8.455, 7.534, 12.121], [5.412, 8.695, 6.194], [7.575, 3.194, 5.442], [3.769, 2.612, 13.467], [2.909, 9.42, 14.436], [2.794, 2.187, 9.466], [7.438, 8.224, 11.149], [8.509, 0.777, 10.916], [10.027, 4.045, 9.749], [4.936, 7.294, 6.937], [4.628, 4.847, 11.687], [0.552, 4.574, 10.911], [6.409, 2.52, 7.744], [6.594, 1.3, 8.805], [6.242, 6.45, 7.384], [3.817, 4.216, 12.953], [8.523, 5.543, 8.364], [0.596, 7.673, 10.616], [10.264, 0.127, 6.185], [8.108, 1.238, 9.388], [0.152, 3.868, 12.288], [3.812, 8.949, 13.047], [4.381, 6.456, 11.824], [5.975, 8.439, 11.895], [9.132, 2.937, 5.848], [0.816, 5.0, 5.772], [6.099, 10.469, 7.995], [1.805, 7.456, 9.534], [6.217, 2.586, 6.119], [9.75, 4.507, 8.238], [4.396, 4.288, 10.213], [9.269, 3.171, 7.452], [0.504, 5.069, 7.37], [4.152, 6.164, 6.06], [0.719, 6.55, 5.208], [3.766, 8.855, 10.512], [3.755, 4.588, 6.291], [5.034, 1.883, 12.616], [2.544, 9.824, 8.366], [3.454, 4.271, 7.855], [0.144, 6.179, 11.119], [7.463, 6.754, 8.377], [6.172, 4.101, 11.828], [7.583, 1.818, 11.906], [3.888, 0.28, 6.371], [4.923, 3.544, 5.792], [2.997, 8.433, 9.143], [9.679, 10.195, 7.648], [4.253, 10.458, 17.841], [2.617, 3.206, 21.398], [-0.108, 3.198, 21.592], [4.021, 8.448, 21.888], [2.65, 1.45, 23.349], [7.901, 1.45, 23.349], [7.824, 6.934, 15.979], [3.878, 8.443, 19.712], [-0.115, 6.695, 21.597], [7.895, 4.949, 23.363], [1.442, 4.939, 19.33], [9.041, 3.284, 17.722], [4.102, 3.276, 17.616], [6.058, 5.894, 16.371], [9.268, 4.945, 21.888], [2.645, 4.947, 23.358], [0.211, 1.443, 23.407], [9.48, 8.47, 16.171], [2.609, 6.692, 21.4], [6.601, 4.938, 19.104], [7.859, 6.693, 21.402], [-0.011, 4.862, 17.848], [7.868, 3.209, 21.402], [-0.108, 10.193, 21.589], [6.421, 1.936, 18.49], [6.661, 7.965, 18.415], [1.359, 3.198, 22.98], [7.898, 8.446, 23.353], [8.832, 6.228, 17.6], [5.457, 8.453, 23.418], [7.834, 6.622, 19.305], [4.855, 1.429, 16.613], [8.824, 10.254, 17.872], [9.094, 4.927, 19.806], [4.021, 4.949, 21.887], [6.61, 3.201, 22.985], [5.138, 10.197, 21.596], [6.59, 0.824, 15.926], [9.01, 1.561, 19.741], [1.39, 8.496, 19.556], [1.024, 10.4, 18.068], [3.934, 4.987, 19.734], [0.853, 6.86, 17.793], [0.207, 8.446, 23.412], [5.038, 5.038, 17.89], [5.461, 1.449, 23.41], [9.273, 8.444, 21.885], [5.454, 4.949, 23.416], [10.373, 8.627, 18.145], [4.027, 1.451, 21.884], [2.646, 8.446, 23.355], [6.605, 6.698, 22.988], [5.142, 3.202, 21.595], [7.794, 3.205, 19.267], [5.135, 6.701, 21.601], [2.748, 10.085, 19.262], [2.616, 10.196, 21.399], [2.396, 6.739, 19.239], [8.374, 10.218, 15.822], [1.146, 2.664, 18.303], [1.358, 10.193, 22.98], [0.746, 4.521, 16.145], [7.868, 10.196, 21.4], [2.735, 3.281, 19.273], [0.204, 4.945, 23.414], [9.278, 1.445, 21.882], [6.608, 10.198, 22.982], [3.463, 1.451, 19.825], [8.808, 10.368, 13.903], [1.354, 6.693, 22.984], [9.105, 8.261, 19.699], [10.112, 1.478, 17.895], [6.136, 10.265, 13.622], [4.797, 8.326, 16.716], [8.493, 5.174, 12.465], [0.129, 1.538, 13.744], [8.697, 6.163, 14.511], [6.928, 8.669, 15.403], [2.717, 8.012, 15.199], [9.821, 1.257, 15.935], [6.944, 10.234, 19.224], [1.509, 10.139, 14.076], [2.408, 1.961, 12.983], [4.156, 2.611, 15.022], [10.201, 8.27, 13.746], [3.586, 6.379, 17.577], [1.075, 8.625, 11.766], [1.982, 0.549, 10.936], [2.562, 5.613, 15.377]]}, "notes_on_the_results": {"known_limit": "Where our DFT code holds a lanthanide's 4f shell in the core, it uses pslibrary's PAW files with an added f projector. That projector was set by agreement with VASP, so a repeat in VASP isn't wholly independent. "}, "run_times": ["melt and quench of 2 cells with the learned potential PET-MAD, 64 runs (161 atoms): 2,069 to 5,123 s each on 4 vCPUs (AMD EPYC, Intel Xeon).", "r²SCAN relaxation in our DFT code, 127 runs (161 atoms): 134 to 1,292 s each on 16 vCPUs (AMD EPYC, Intel Xeon).", "HSE06 single point in our DFT code, 4 runs (161 atoms): 418 to 782 s each on 16 vCPUs (AMD EPYC, Intel Xeon)."]}